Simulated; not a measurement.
{"formula": "AgZnInTe3", "space_group": "Cm", "property": "surface energy and band edges", "of": {"face": "(2 0 -1)", "terminations": ["half a plane of Te, with Ag at 0.63 Å beneath it as cut", "half a plane of Te, with Zn at 1.32 Å beneath it as cut"]}, "method": {"name": "r²SCAN+rVV10 on a slab", "program": "dft"}, "notes": ["The cut leaves half of one plane on each side, and a face that ends in a whole plane can have very different values.", "The cut breaks 4.6 Ag–Te (2.78 to 2.79 Å), 3.0 Zn–Te (2.66 Å) and 1.5 In–Te (2.80 Å) bonds per nm², for the two new faces together.", "The slab's two sides differ, so its energy and stress are their means, and any pair of numbers is in the order of the terminations.", "The slab is bare and stoichiometric. A learned potential (PET-OMat) chose its cut.", "The values leave out spin–orbit coupling.", "The remaining notes are on the crystal's structure and ground state.", "r²SCAN+rVV10 puts Cu's and Ag's filled d levels too high, so such a compound's gap is typically 0.6 to 1.1 eV too narrow, and can close.", "With spin–orbit coupling a gap in r²SCAN+rVV10 is usually too narrow, so it needn't be nearer the real one than the gap without."], "caution": "Some of these results are doubtful; see the notes after them.", "values": {"mean_surface_energy_J_per_m2": null, "ionisation_energy_eV": null, "electron_affinity_eV": null}, "structure": {"cell": {"a": 14.823, "b": 4.45, "c": 6.367, "beta": 115.52}, "sites": [["Ag", "2a", 0, 0, 0], ["Zn", "2a", 0.3389, 0, 0.3382], ["In", "2a", 0.6688, 0, 0.6552], ["Te", "2a", 0.1746, 0, 0.9364], ["Te", "2a", 0.4945, 0, 0.2489], ["Te", "2a", 0.8377, 0, 0.5656]], "relaxed_in": "r²SCAN+rVV10", "starting_structure": "a calculated one, made by putting other elements into a structure from the Materials Project or the Crystallography Open Database and relaxing it with the learned potential PET-OMat", "slab": {"atoms": 48, "thickness_A": 23.0, "surface_cell": {"a": 7.73, "b": 8.9, "gamma": 106.7}}}, "ground_state": {"method": "r²SCAN+rVV10", "program": "dft", "energy_above_hull_meV_per_atom": 14, "magnetic_order": "none"}, "notes_on_the_results": {"notes": ["Those differ slightly, which adds to the error of any difference between the runs, and can by itself fail a check.", "As cut, the slab has an electric field inside, from a polar cut or from charge that passes between its sides, and it wasn't relaxed. Another termination of this face needn't have one. Such a field tilts a slab's levels, and makes its energy depend on its thickness. So its figures are unreliable, and none is given as a value."], "on_the_method": {"known_error": "None applies, since it gives no value."}}, "run_times": {"this_property": ["The learned potential PET-OMat, first guess at the structure, which DFT may not use (6 atoms): 8 s on 4 vCPUs (Intel Xeon).", "The learned potential PET-OMat, screening and relaxations of candidate slabs, 5 runs (at most 128 atoms): from 35 s (1 face) to 3.0 min (15 faces) on 16 vCPUs, summing to 5.8 min.", "r²SCAN+rVV10 relaxation in a fixed cell (30 atoms, 8 k-points, cell with vacuum, 6 steps): 2.4 min on 4 vCPUs (Intel Xeon 6975P-C).", "r²SCAN+rVV10 relaxation in a fixed cell (48 atoms, 8 k-points, cell with vacuum, 6 steps): 66 s on 16 vCPUs (AMD EPYC).", "r²SCAN+rVV10 single point, 4 runs: from 13 s (6 atoms, 240 k-points) to 70 s (48 atoms, 15 k-points, cell with vacuum) on 16 vCPUs, summing to 2.6 min.", "r²SCAN+rVV10 single point, 9 runs: from 28 s (6 atoms, 168 k-points) to 5.5 min (6 atoms, 1,092 k-points) on 4 vCPUs, summing to 16 min.", "r²SCAN+rVV10 single point, 5 runs: from 4 s (18 atoms, 117 k-points, cell with vacuum) to 11 s (48 atoms, 49 k-points, cell with vacuum) on one H100 GPU, summing to 32 s.", "r²SCAN+rVV10 single point with band energies, 2 runs (48 atoms, bands at 17 k-points, cell with vacuum): 1.9 min (12 k-points) and 2.2 min (15 k-points) on 16 vCPUs (AMD EPYC).", "HSE06 single point with band energies (6 atoms, 72 k-points, bands at 1 k-point): 19 s on 16 vCPUs (AMD EPYC).", "HSE06 single point, 2 runs: 37 s (6 atoms, 72 k-points) and 16 min (30 atoms, 6 k-points, cell with vacuum) on 16 vCPUs (AMD EPYC).", "r²SCAN+rVV10 single point with band energies, 2 runs (6 atoms, bands at 1 k-point): 8 s (72 k-points) and 13 s (135 k-points) on 4 vCPUs.", "r²SCAN+rVV10 single point, 12 runs: from 13 s (12 atoms, 96 k-points) to 4.0 min (48 atoms, 49 k-points, cell with vacuum) on 16 vCPUs (AMD EPYC), summing to 16 min.", "r²SCAN+rVV10 single point (6 atoms, 168 k-points): 27 s on 4 vCPUs (AMD EPYC).", "r²SCAN+rVV10 relaxation in a fixed cell, 2 runs (9 k-points, cell with vacuum, 6 steps): 52 s (30 atoms) and 2.0 min (48 atoms) on 16 vCPUs (AMD EPYC).", "HSE06 single point (30 atoms, 6 k-points, cell with vacuum): 2.5 min on 16 vCPUs (AMD EPYC).", "Together these used 15 vCPU-hours and 32 s of an H100.", "These runs were for 8 cuts of its faces together."]}}